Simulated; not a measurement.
{"formula": "Y4Ru2CuZn", "space_group": "R-3m", "property": "Bader charges", "method": {"name": "r²SCAN, with Bader's analysis of the density", "program": "our DFT code", "known_error": "In our tests on over 100 crystals, our DFT code's and VASP's mean charges of an element differed by 0.01 e in the median, and by about 0.3 e at most, in perchlorates, where our DFT code's match a calculation with all the electrons."}, "notes": ["A Bader charge is not an oxidation state: in a salt it's usually smaller, and in an alloy it also counts how the atoms share the space.", "Our own script averages the atoms' charges, and gives any maximum of the density on a bond between two like atoms of a non-metal or metalloid to those atoms.", "Electrons between the atoms, as in an electride, count as an atom's unless the density has a maximum there."], "values": {"mean_charges_e": {"Y": 1.51, "Ru": -2.01, "Cu": -1.09, "Zn": -0.92}, "mean_basin_volumes_Å3": {"Y": 15.5, "Ru": 29.3, "Cu": 21.2, "Zn": 21.7}}, "structure": {"cell": {"a": 4.872, "c": 23.876}, "sites": [["Y", "6c", 0, 0, 0.1235], ["Y", "6c", 0, 0, 0.3736], ["Ru", "6c", 0, 0, 0.2493], ["Cu", "3a", 0, 0, 0], ["Zn", "3b", 0, 0, 0.5]], "relaxed_in": "r²SCAN", "starting_structure": "a calculated one from the Alexandria database"}, "ground_state": {"method": "r²SCAN", "program": "our DFT code", "energy_above_hull_meV_per_atom": 21, "magnetic_order": "none"}, "run_times": {"this_property": ["Our DFT code, r²SCAN single point with Bader charges (8 atoms, 500 k-points): 19 s on 4 vCPUs (AMD EPYC)."]}}